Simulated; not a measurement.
{"formula": "AgCuGa2O4", "space_group": "P-6m2", "property": "point defect", "of": {"defect": "Ag vacancy"}, "method": {"name": "r²SCAN supercell at one k-point, searched from several starting structures in PBEsol, corrected for its size, and set against HSE06's band edges", "program": "VASP 6.6.1, with our DFT code for the band edges and the permittivity, and pydefect 0.10.1 for the correction"}, "notes": ["Charges from +1 to −1 were calculated, in a supercell of 96 atoms whose images lie 10.3 Å apart. There, at one mean-value k-point, away from Γ, VASP relaxed nine defect structures with PBEsol, and then, with r²SCAN, the best at each charge that the defect held. A relaxation stops, often at its first step in the second functional, once it is predicted to gain under 4 meV more in the first or 8 meV in the second, and that gain is counted. One that runs out of steps may have up to 50 meV left. The size correction (after Kumagai and Oba) uses a static permittivity of 7.6 to 11.6 by axis.", "The remaining notes are on the crystal's structure and ground state.", "r²SCAN binds monovalent Cu in oxides too weakly against divalent Cu and the metal, by about 0.1 eV for each Cu atom in our test against measurement. So it makes Cu₂O unstable against CuO and Cu, though the real one is stable.", "r²SCAN puts Cu's and Ag's filled d levels too high, so such a compound's gap is typically 0.8 to 1.5 eV too narrow, and can close."], "caution": "Some of these results are doubtful; see the notes after them.", "structure": {"cell": {"a": 2.976, "c": 11.924}, "sites": [["Ag", "1a", 0, 0, 0], ["Cu", "1d", "1/3", "2/3", 0.5], ["Ga", "2i", "2/3", "1/3", 0.2605], ["O", "2g", 0, 0, 0.1763], ["O", "2h", "1/3", "2/3", 0.3449]], "relaxed_in": "r²SCAN", "starting_structure": "a calculated one from the Open Quantum Materials Database"}, "values": {"host_band_gap_eV": 1.64, "stable_charges": [0, -1], "further_charges_may_be_stable": true, "transition_levels": [{"charges": "0/-1", "above_valence_band_eV": null, "below_conduction_band_eV": null}], "formation_energy_with_fermi_level_at_valence_band_top_eV": {"0": null, "-1": 1.39}, "formation_energy_with_fermi_level_in_mid_gap_eV": 0.57, "growth_for_these_energies": {"favours_the_defect": "most", "chemical_potentials_from_elements_at_0_K_eV": {"Ag": 0.0}, "in_equilibrium_with": ["the phases into which the crystal would decompose, in its place", "elemental Ag"]}}, "ground_state": {"method": "r²SCAN", "program": "our DFT code", "energy_above_hull_meV_per_atom": 31, "magnetic_order": "none"}, "notes_on_the_results": {"notes": ["Aligned by the mean electrostatic potential, HSE06's valence-band top lies 0.78 eV below r²SCAN's, and its conduction-band bottom 0.23 eV above r²SCAN's, whose gap is 0.64 eV with the supercell's settings. Unless it is said below, a deep level stays put while those edges move, so its depth changes by that edge's shift.", "The level (0/−1) isn't settled: at a charge of 0, no state was found that holds its hole, but with a calculated band mass of 4.5 free-electron masses that would be bound too tightly for a hydrogen-like model. It isn't known whether the defect can turn positive.", "At a charge of −1, its 2 nearest O (at first 2.10 Å away) move by under 0.05 Å on average.", "These energies put the crystal 31 meV per atom above its competing phases of other formulas, so it is taken as level with them, which narrows the chemical potentials' range or fixes them.", "These further numbers aren't settled. By r²SCAN's own states, at +1, 0 and −1, (0/−1) lies 4.36 eV inside the valence band. A level so far inside a band says little of the defect, since one of its two states is then far from the lowest at its charge.", "These numbers aren't settled, and are only for information. With the Fermi level at the valence-band top, the formation energy came out at 1.15 eV or less at a charge of 0. A bound isn't a run's energy, but that of the next charge with a weakly bound carrier added.", "With the Fermi level at the valence-band top, the formation energy is 4.28 eV at a charge of +1. By these runs that charge is never stable, and in a larger cell the defect may not keep it.", "O₂ is taken as no richer than at 1000 K and 1 bar, and all else is at 0 K. With the Fermi level less than 0.26 eV below the conduction-band bottom its energy is below zero, so it would form until it had pushed the Fermi level back."], "on_the_method": {"known_error": "This sort of defect wasn't checked systematically, but donors' levels deeper than 0.1 eV were 0.4 eV from measured ones on average, and anion vacancies' 0.6 eV; formation energies were 0.5 eV off for Schottky and Frenkel pairs, nearly all in halides, and a like calculation of neutral oxygen vacancies was 0.8 eV off."}}, "run_times": {"this_property": ["Our DFT code, r²SCAN single point (8 atoms, 128 k-points): 8 s on 4 vCPUs (AMD EPYC).", "Our DFT code, HSE06 single point with band energies (8 atoms, 243 k-points, bands at 4 k-points): 70 s on 16 vCPUs (AMD EPYC).", "Our DFT code, r²SCAN single point with band energies (8 atoms, 300 k-points, bands at 4 k-points): 6 s on 4 vCPUs (AMD EPYC).", "Our DFT code, r²SCAN DFPT Γ-point phonons, permittivity and Born charges with their ground state (8 atoms, 363 k-points, further k-points of its own for the field's response): 34 s on 16 vCPUs (AMD EPYC).", "pydefect, finite-size charge corrections, 8 runs: 2 to 4 s each on 4 vCPUs (AMD EPYC), summing to 26 s.", "Its runs, timed or not, include those on the perfect crystal, and any on an element, but not those behind its hull of competing phases."]}}